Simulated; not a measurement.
{"formula": "RbMnCrSe3", "space_group": "P2_1/m", "property": "magnetic ordering temperature, exchange couplings and magnons", "method": {"name": "r²SCAN linear response, with a classical Monte Carlo", "program": "The DFT code and UppASD 6.0.2"}, "notes": ["The spins are turned slightly, with all the electrons free to relax, and the energy is mapped on E = −Σ J e·e over pairs of unit vectors, so a positive J favours parallel spins.", "The magnons are from linear spin-wave theory without anisotropy.", "The Curie–Weiss temperature is much rougher than an ordering temperature, and can have the wrong sign where couplings compete.", "A coupling's neighbours are the number of such pairs that an atom of its first site has, on average.", "An element's sites are numbered as they come in the structure.", "The remaining notes are on the crystal's structure and ground state.", "Without a U, the gap in r²SCAN+rVV10 of a compound with moments on an open d shell can be several times too narrow.", "r²SCAN+rVV10 can choose the wrong magnetic order, or give one to a crystal that really has none."], "caution": "Some of these results are doubtful; see the notes after them.", "values": {"neel_temperature_K": 265, "mean_field_temperature_K": 794, "curie_weiss_temperature_K": -1070, "model_keeps_the_order": true, "magnon_bandwidth_meV": 137, "fastest_magnon_speed_km_per_s": 29, "slowest_magnon_speed_km_per_s": 3.9, "mean_spins_with_what_they_induce_μB": {"Mn": 4.64, "Cr": 2.9}, "chief_couplings": [{"pair": "Mn–Mn", "distance_Å": 2.85, "neighbours": 2, "spins": "opposed", "J_meV": -112.0}, {"pair": "Mn–Mn", "distance_Å": 3.87, "neighbours": 2, "spins": "parallel", "J_meV": -37.7}, {"pair": "Mn–Cr", "distance_Å": 3.17, "neighbours": 2, "spins": "opposed", "J_meV": -43.1}, {"pair": "Mn–Cr", "distance_Å": 8.27, "neighbours": 2, "spins": "parallel", "J_meV": 0.16}, {"pair": "Cr–Cr", "distance_Å": 3.71, "neighbours": 2, "spins": "parallel", "J_meV": 18.8}, {"pair": "Cr–Cr", "distance_Å": 3.87, "neighbours": 2, "spins": "parallel", "J_meV": 17.8}]}, "structure": {"cell": {"a": 8.621, "b": 3.87, "c": 9.817, "beta": 113.29}, "sites": [["Rb", "2e", 0.2345, 0.25, 0.2526], ["Mn", "2e", 0.0788, 0.25, 0.6129], ["Cr", "2e", 0.6733, 0.25, 0.1406], ["Se", "2e", 0.1295, 0.25, 0.8732], ["Se", "2e", 0.5229, 0.25, 0.8651], ["Se", "2e", 0.77, 0.25, 0.4412]], "relaxed_in": "r²SCAN+rVV10", "starting_structure": "a calculated one from the Alexandria database"}, "ground_state": {"method": "r²SCAN+rVV10", "program": "dft", "energy_above_hull_meV_per_atom": 31, "magnetic_order": "antiferromagnetic"}, "notes_on_the_results": {"notes": ["In this calculation it is an insulator. The moments on Se1 (0.12 μB) and Se2 (0.12 μB) count as induced, and not as spins. Induced moments are by Hirshfeld's partitioning.", "All of one atom's couplings add up to: Mn +236, Cr +158 meV. In such a sum each counts as positive where it favours this order. The model fades them out between 7 and 14 Å, and each sum is of the faded ones, though the chief couplings are given whole. In the model, parallel spins lie 199 meV per spin above this order, with the structure held.", "In the model this order is stable against every small turn, so no spiral, canting or other order lies lower.", "In one direction its order has next to no stiffness, since its layers or chains are hardly coupled or since couplings cancel, and a lone layer or chain of such spins never quite orders. So the Monte Carlo's figure is only an estimate: the temperature at which the order spreads across the finite sample that was simulated, or across one of its layers. Whether and where the real crystal orders would depend on its anisotropy and on quantum fluctuations, which are left out.", "The response is on a k-mesh of 30 points, with a smearing of 0.05 eV.", "With the same couplings, quantum spins that all had one S would have mean-field and Curie–Weiss temperatures (S + 1)/S times as large as these classical ones. But the model's moments differ in size, and if the real spins do too, no such factor holds.", "For Cr, Mn, Fe and Ni, r²SCAN's couplings are usually too strong (judging by Alaei et al., arXiv:2504.15764). Classical spins order too low, which partly hides that in the temperature."]}, "run_times": {"this_property": ["r²SCAN single point (24 atoms, 30 k-points, spin-polarised, light settings): 18 s on 16 vCPUs (Intel Xeon).", "r²SCAN single point with exchange couplings (24 atoms, 30 k-points, spin-polarised): 5.0 min on 16 vCPUs (Intel Xeon).", "UppASD, classical Heisenberg Monte Carlo temperature scan with the model's ground state and spin waves (8 spins and 604 couplings per cell, supercells of some thousands of spins): 3.3 min on 2 vCPUs (AMD EPYC).", "Together these used 91 vCPU-minutes."]}}